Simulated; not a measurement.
{"series": "Ions by the loss of H from GeH₄₋ₙ(OH)ₙ, in the gas", "what_changes": "the number of H ligands that OH replaces, n", "about": "These values are gathered from the members' own records, and the series may have further members that aren't given here. A pair of members is compared in the methods that have both. The methods disagree on it if two put it in opposite orders, each by more than any stated margin, and it's otherwise too close to tell if one is within that margin. Signs are counted likewise. A percentage is null where the mean size is within the margin. Agreement between methods doesn't show that they're right.", "quantities": [{"quantity": "the threshold at 0 K of dissociative attachment, with the electron on what is lost, in eV", "methods_and_checks": ["A threshold is the least energy that an electron has to bring for the parts at rest, with no barrier or resonance calculated, and a negative one means that the step gives out energy. Single points in PySCF, in a triple-zeta basis with diffuse functions (quadruple zeta for CCSD(T)), on ωB97X-D3(BJ) structures, with a shared spin–orbit shift and, unless the value is vertical, zero-point energy. A member may never have been made. Each ion has the lowest form that any start reached. Other isomers weren't searched for, and may lie lower. Thresholds of attachment aren't checked against measurements."], "members": [{"member": "e⁻ + GeH4 → GeH3 + H⁻", "ωB97M-V": 2.79, "PBE0-D3(BJ)": 2.88, "r²SCAN-D4": 2.8, "B2GP-PLYP-D3(BJ)": 3.01, "CCSD(T)": 2.88}, {"member": "e⁻ + GeH3(OH) → GeH2(OH) + H⁻", "ωB97M-V": 2.71, "PBE0-D3(BJ)": 2.79, "r²SCAN-D4": 2.7, "B2GP-PLYP-D3(BJ)": 2.95, "CCSD(T)": 2.84}, {"member": "e⁻ + GeH2(OH)2 → GeH(OH)2 + H⁻", "ωB97M-V": 2.7, "PBE0-D3(BJ)": 2.77, "r²SCAN-D4": 2.66, "B2GP-PLYP-D3(BJ)": 2.94, "CCSD(T)": 2.85}, {"member": "e⁻ + GeH(OH)3 → Ge(OH)3 + H⁻", "ωB97M-V": 2.71, "PBE0-D3(BJ)": 2.77, "r²SCAN-D4": 2.65, "B2GP-PLYP-D3(BJ)": 2.95, "CCSD(T)": 2.88}], "agreement": {"margin": 0.05, "all methods": {"on_each_member's_sign": {"agree": 4, "disagree": 0}, "on_each_pair's_order": {"agree": 0, "disagree": 0, "too_close_to_tell": 6}}, "PBE0-D3(BJ) against ωB97M-V": {"on_each_member's_sign": {"agree": 4, "disagree": 0}, "on_each_pair's_order": {"agree": 3, "disagree": 0, "too_close_to_tell": 3}, "mean_difference": 0.075, "mean_absolute_difference_as_percent_of_the_mean_size": 2.7, "mean_absolute_difference_in_changes_between_members_as_percent_of_their_mean_size": null}, "r²SCAN-D4 against ωB97M-V": {"on_each_member's_sign": {"agree": 4, "disagree": 0}, "on_each_pair's_order": {"agree": 3, "disagree": 0, "too_close_to_tell": 3}, "mean_difference": -0.025, "mean_absolute_difference_as_percent_of_the_mean_size": 1.1, "mean_absolute_difference_in_changes_between_members_as_percent_of_their_mean_size": null}, "B2GP-PLYP-D3(BJ) against ωB97M-V": {"on_each_member's_sign": {"agree": 4, "disagree": 0}, "on_each_pair's_order": {"agree": 3, "disagree": 0, "too_close_to_tell": 3}, "mean_difference": 0.235, "mean_absolute_difference_as_percent_of_the_mean_size": 8.6, "mean_absolute_difference_in_changes_between_members_as_percent_of_their_mean_size": null}, "CCSD(T) against ωB97M-V": {"on_each_member's_sign": {"agree": 4, "disagree": 0}, "on_each_pair's_order": {"agree": 0, "disagree": 0, "too_close_to_tell": 6}, "mean_difference": 0.135, "mean_absolute_difference_as_percent_of_the_mean_size": 4.9, "mean_absolute_difference_in_changes_between_members_as_percent_of_their_mean_size": null}}}, {"quantity": "the threshold at 0 K of dissociative ionisation, in eV", "methods_and_checks": ["A threshold is the least energy that an electron has to bring for the parts at rest, with no barrier or resonance calculated, and a negative one means that the step gives out energy. Single points in PySCF, in a triple-zeta basis with diffuse functions (quadruple zeta for CCSD(T)), on ωB97X-D3(BJ) structures, with a shared spin–orbit shift and, unless the value is vertical, zero-point energy. A member may never have been made. Each ion has the lowest form that any start reached. Other isomers weren't searched for, and may lie lower. The check that follows covers only the members that are marked as within it. On 16 measured thresholds of dissociative ionisation (of halomethanes, three hydrides and three carbonyls), ωB97M-V is off by a mean of 0.25 eV (2.1%), which passes the limit of 3% that was set beforehand, as do its trends."], "members": [{"member": "e⁻ + GeH4 → GeH3⁺ + H + 2 e⁻", "ωB97M-V": 11.45, "PBE0-D3(BJ)": 11.47, "r²SCAN-D4": 11.63, "B2GP-PLYP-D3(BJ)": 11.42, "CCSD(T)": 11.58}, {"member": "e⁻ + GeH3(OH) → GeH2(OH)⁺ + H + 2 e⁻", "ωB97M-V": 10.95, "PBE0-D3(BJ)": 10.93, "r²SCAN-D4": 11.02, "B2GP-PLYP-D3(BJ)": 10.92, "CCSD(T)": 11.05}, {"member": "e⁻ + GeH2(OH)2 → GeH(OH)2⁺ + H + 2 e⁻", "ωB97M-V": 10.91, "PBE0-D3(BJ)": 10.85, "r²SCAN-D4": 10.91, "B2GP-PLYP-D3(BJ)": 10.86, "CCSD(T)": 10.99}, {"member": "e⁻ + GeH(OH)3 → Ge(OH)3⁺ + H + 2 e⁻", "ωB97M-V": 11.16, "PBE0-D3(BJ)": 11.07, "r²SCAN-D4": 11.13, "B2GP-PLYP-D3(BJ)": 11.11, "CCSD(T)": 11.22}], "agreement": {"margin": 0.05, "all methods": {"on_each_member's_sign": {"agree": 4, "disagree": 0}, "on_each_pair's_order": {"agree": 5, "disagree": 0, "too_close_to_tell": 1}}, "PBE0-D3(BJ) against ωB97M-V": {"on_each_member's_sign": {"agree": 4, "disagree": 0}, "on_each_pair's_order": {"agree": 5, "disagree": 0, "too_close_to_tell": 1}, "mean_difference": -0.0375, "mean_absolute_difference_as_percent_of_the_mean_size": 0.4, "mean_absolute_difference_in_changes_between_members_as_percent_of_their_mean_size": 20.2}, "r²SCAN-D4 against ωB97M-V": {"on_each_member's_sign": {"agree": 4, "disagree": 0}, "on_each_pair's_order": {"agree": 5, "disagree": 0, "too_close_to_tell": 1}, "mean_difference": 0.055, "mean_absolute_difference_as_percent_of_the_mean_size": 0.6, "mean_absolute_difference_in_changes_between_members_as_percent_of_their_mean_size": 38.3}, "B2GP-PLYP-D3(BJ) against ωB97M-V": {"on_each_member's_sign": {"agree": 4, "disagree": 0}, "on_each_pair's_order": {"agree": 5, "disagree": 0, "too_close_to_tell": 1}, "mean_difference": -0.04, "mean_absolute_difference_as_percent_of_the_mean_size": 0.4, "mean_absolute_difference_in_changes_between_members_as_percent_of_their_mean_size": 4.4}, "CCSD(T) against ωB97M-V": {"on_each_member's_sign": {"agree": 4, "disagree": 0}, "on_each_pair's_order": {"agree": 5, "disagree": 0, "too_close_to_tell": 1}, "mean_difference": 0.0925, "mean_absolute_difference_as_percent_of_the_mean_size": 0.8, "mean_absolute_difference_in_changes_between_members_as_percent_of_their_mean_size": 12.6}}}, {"quantity": "the threshold at 0 K of dissociative attachment, with the electron on what remains, in eV", "methods_and_checks": ["A threshold is the least energy that an electron has to bring for the parts at rest, with no barrier or resonance calculated, and a negative one means that the step gives out energy. Single points in PySCF, in a triple-zeta basis with diffuse functions (quadruple zeta for CCSD(T)), on ωB97X-D3(BJ) structures, with a shared spin–orbit shift and, unless the value is vertical, zero-point energy. A member may never have been made. Each ion has the lowest form that any start reached. Other isomers weren't searched for, and may lie lower. Thresholds of attachment aren't checked against measurements."], "members": [{"member": "e⁻ + GeH4 → GeH3⁻ + H", "ωB97M-V": 1.92, "PBE0-D3(BJ)": 1.88, "r²SCAN-D4": 1.9, "B2GP-PLYP-D3(BJ)": 2.0, "CCSD(T)": 2.0}, {"member": "e⁻ + GeH3(OH) → GeH2(OH)⁻ + H", "ωB97M-V": 1.76, "PBE0-D3(BJ)": 1.75, "r²SCAN-D4": 1.77, "B2GP-PLYP-D3(BJ)": 1.84, "CCSD(T)": 1.86}, {"member": "e⁻ + GeH2(OH)2 → GeH(OH)2⁻ + H", "ωB97M-V": 1.51, "PBE0-D3(BJ)": 1.53, "r²SCAN-D4": 1.54, "B2GP-PLYP-D3(BJ)": 1.58, "CCSD(T)": 1.63}, {"member": "e⁻ + GeH(OH)3 → Ge(OH)3⁻ + H", "ωB97M-V": 0.93, "PBE0-D3(BJ)": 0.98, "r²SCAN-D4": 0.98, "B2GP-PLYP-D3(BJ)": 1.0, "CCSD(T)": 1.08}], "agreement": {"margin": 0.05, "all methods": {"on_each_member's_sign": {"agree": 4, "disagree": 0}, "on_each_pair's_order": {"agree": 6, "disagree": 0}}, "PBE0-D3(BJ) against ωB97M-V": {"on_each_member's_sign": {"agree": 4, "disagree": 0}, "on_each_pair's_order": {"agree": 6, "disagree": 0}, "mean_difference": 0.005, "mean_absolute_difference_as_percent_of_the_mean_size": 2.0, "mean_absolute_difference_in_changes_between_members_as_percent_of_their_mean_size": 9.3}, "r²SCAN-D4 against ωB97M-V": {"on_each_member's_sign": {"agree": 4, "disagree": 0}, "on_each_pair's_order": {"agree": 6, "disagree": 0}, "mean_difference": 0.0175, "mean_absolute_difference_as_percent_of_the_mean_size": 1.8, "mean_absolute_difference_in_changes_between_members_as_percent_of_their_mean_size": 7.1}, "B2GP-PLYP-D3(BJ) against ωB97M-V": {"on_each_member's_sign": {"agree": 4, "disagree": 0}, "on_each_pair's_order": {"agree": 6, "disagree": 0}, "mean_difference": 0.075, "mean_absolute_difference_as_percent_of_the_mean_size": 4.9, "mean_absolute_difference_in_changes_between_members_as_percent_of_their_mean_size": 1.2}, "CCSD(T) against ωB97M-V": {"on_each_member's_sign": {"agree": 4, "disagree": 0}, "on_each_pair's_order": {"agree": 6, "disagree": 0}, "mean_difference": 0.113, "mean_absolute_difference_as_percent_of_the_mean_size": 7.4, "mean_absolute_difference_in_changes_between_members_as_percent_of_their_mean_size": 7.1}}}]}